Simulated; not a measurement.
{"formula": "FeRuSi2", "space_group": "P4/mmm", "property": "orbital make-up of the electronic states", "method": {"name": "r²SCAN, with Löwdin's projections of the states", "program": "our DFT code", "known_error": "In our tests on 61 crystals, our DFT code and VASP agreed within 0.05 eV on a centre and 1 point on a share nine times in ten, but another choice of orbitals often changes a share by 10 to 60% of itself, and typically moves a centre by 0.1 eV, or by 0.3 for an early metal's d and 0.7 for a metal's p."}, "notes": ["Our DFT code projects the states on free atoms' orbitals, made orthogonal by Löwdin's method, and our own script averages over energy, so counts and shares are approximate.", "A shell's centre is the mean energy of the middle 80% of its filled states, over all its element's atoms, and its marks are the means around their 10% and 90% points. Its count includes its share of the bonds, so a formally empty shell has one too.", "Energies are from the Fermi level, and states are counted down to −12 eV, or −17 for Si 3p. A shell may have gaps between its marks, so its centre is a mean and needn't be a level. Weight in a distant band can pull a mark far out, and the centre too.", "Densities of states are of both spins, and are converged to about 5%, except beside narrow peaks and in dips. Those at the Fermi level are averaged over about 0.1 eV, so beside a steep edge they take in its tail.", "The rest of the states lies in shells that aren't named, such as most elements' outer s, or in no orbital, as between the atoms. Most metals' empty p shells aren't projected on, so their neighbours' counts and shares take in part of that weight.", "The remaining notes are on the crystal's structure and ground state.", "r²SCAN puts the magnetic metals Cr, Fe and Co too low in energy beside many of their compounds, so one that has been made can seem unstable, most of all where that element is among its competing phases.", "r²SCAN can give a metal moments that are too large, or that the real one lacks, and can choose the wrong order."], "caution": "The crystal's structure or ground state is in some doubt; see the notes after the results.", "values": {"filled_shells": {"Fe 3d": {"electrons_per_atom": 7.2, "centre_eV": -2.41, "lower_mark_eV": -5.5, "upper_mark_eV": -1.1}, "Ru 4d": {"electrons_per_atom": 7.6, "centre_eV": -3.59, "lower_mark_eV": -7.4, "upper_mark_eV": -1.4}, "Si 3p": {"electrons_per_atom": 2.7, "centre_eV": -5.75, "lower_mark_eV": -10.0, "upper_mark_eV": -2.1}}, "states_at_the_fermi_level_per_eV_per_atom": 0.18, "mean_states_per_eV_per_atom_in_ranges_from_the_fermi_level": {"−1.5 to 0 eV": 0.5, "−0.3 to 0 eV": 0.16, "0 to 0.3 eV": 0.28, "0 to 1.5 eV": 0.51}, "shares_at_the_fermi_level_percent": {"Fe 3d": 44, "Ru 4d": 17, "Si 3p": 15, "the rest": 25}, "states_at_the_fermi_level_per_eV_per_atom_of_its_element": {"Fe 3d": 0.32, "Ru 4d": 0.12, "Si 3p": 0.054}}, "structure": {"cell": {"a": 2.839, "c": 5.633}, "sites": [["Fe", "1a", 0, 0, 0], ["Ru", "1b", 0, 0, 0.5], ["Si", "2h", 0.5, 0.5, 0.2353]], "relaxed_in": "r²SCAN", "starting_structure": "a calculated one from the Alexandria database"}, "ground_state": {"method": "r²SCAN", "program": "our DFT code", "energy_above_hull_meV_per_atom": 60, "magnetic_order": "antiferromagnetic"}, "notes_on_the_results": {"notes": ["Within 1.5 eV of the Fermi level the density of states, per eV and atom and averaged over about 0.1 eV, is highest (1.09) at the lower end of that range. Within 1.5 eV of the Fermi level it is lowest (0.15) at −0.15 eV.", "The remaining notes are on the crystal's structure and ground state.", "In its magnetic order, a distortion strains the crystal by up to 0.5%, which is averaged out in the structure that is given."]}, "run_times": {"this_property": ["Our DFT code, r²SCAN single point with density of states (8 atoms, 588 k-points, 3,312-point k-mesh for the density of states, spin-polarised): 43 s on 16 vCPUs (AMD EPYC)."]}}